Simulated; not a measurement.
{"formula": "PtTe", "space_group": "R-3m", "property": "vacancy", "of": {"defect": "Pt vacancy", "charge": 0}, "method": {"name": "r²SCAN+rVV10 supercell, relaxed in a fixed cell", "program": "dft", "known_error": "In 25 pure metals the vacancy's energy was 0.3 eV from the measured one on average and up to 1.1 eV off; no alloy or metallic compound was checked, and of magnetic compounds only two oxides, whose O vacancies were 0.3 and 0.9 eV too high."}, "notes": ["It is in a supercell of 48 atoms that repeats every 10.7 Å.", "In the compound the chemical potential of Pt is at most its element's, and wherever it is lower, the vacancy costs less by as much.", "The values leave out spin–orbit coupling."], "caution": "The crystal's structure or ground state is in some doubt; see the notes after the results.", "values": {"formation_energy_with_its_atom_put_in_its_element_eV": 2.06, "the_same_with_no_atom_moved_eV": 2.39, "element_as": "fcc Pt (space group Fm-3m)", "change_of_net_moment_muB": 0.0}, "structure": {"cell": {"a": 3.964, "c": 20.212}, "sites": [["Pt", "6c", 0, 0, 0.1301], ["Te", "6c", 0, 0, 0.4024]], "relaxed_in": "r²SCAN+rVV10", "starting_structure": "a measured one from the Crystallography Open Database"}, "ground_state": {"method": "r²SCAN+rVV10", "program": "dft", "energy_above_hull_meV_per_atom": 0, "magnetic_order": "none"}, "notes_on_the_results": {"notes": ["Relaxing moves the nearest atoms: 3 Te by 0.28 to 0.51 Å inwards; 3 Pt by 0.12 Å inwards on average. The distances that shorten by 0.4 Å or more, to under 3.6 Å, are 2 Pt–Te from 3.55 to 2.99 Å and 2 Te–Te from 3.96 to 3.51 Å.", "A learned potential (PET-OMat) gave DFT its first guess. It also pushed the atoms around this vacancy to look for other minima, and the lowest that it reached in that way led DFT to a higher form. From the undistorted crystal, DFT reached the same energy. Also relaxed: the same site from a pushed guess, 0.24 eV higher (its largest move is Pt's 1.36 Å and its shortest new contact is Pt–Te at 2.67 Å). That comparison is only on the relaxation's coarser k-points.", "The remaining notes are on the crystal's structure and ground state.", "Learned potentials relaxed some other structures of this formula and put them higher, and DFT didn't calculate them, so one may still be lower."]}, "run_times": {"this_property": ["The learned potential PET-OMat, relaxations of a supercell with a vacancy (47 atoms, 1 defect position): 19 s on 16 vCPUs (AMD EPYC).", "r²SCAN+rVV10 relaxation in a fixed cell, 4 runs (16 k-points): from 52 s to 78 s (both of those: 47 atoms, 6 steps) on 16 vCPUs (AMD EPYC), summing to 4.3 min.", "r²SCAN+rVV10 single point, 9 runs: from 27 s (4 atoms, 1,800 k-points) to 3.2 min (47 atoms, 150 k-points) on 16 vCPUs (AMD EPYC), summing to 12 min.", "r²SCAN+rVV10 single point (4 atoms, 192 k-points): 9 s on 4 vCPUs (AMD EPYC).", "Together these used 4.4 vCPU-hours.", "Its runs, timed or not, include those on the perfect crystal, but not any shared ones behind its element's energy."]}}